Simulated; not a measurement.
{"series": "Co(CH3N(CH2)CH2CH2N(CH3)CH3)*, on the clean faces of conductors", "what_changes": "the face", "about": "These values are gathered from the members' own records, and the series may have further members that aren't given here. A pair of members is compared in the methods that have both. The methods disagree on it if two put it in opposite orders, each by more than any stated margin, and it's otherwise too close to tell if one is within that margin. Signs are counted likewise. A percentage is null where the mean size is within the margin. Agreement between methods doesn't show that they're right.", "quantities": [{"quantity": "the energy of Co(solid) + 6 CH4(g) + 2 NH3(g) → Co(CH3N(CH2)CH2CH2N(CH3)CH3)* + 7.5 H2(g), in eV", "methods_and_checks": ["Plane-wave PAW DFT. rev-vdW-DF2 made the structures and vibrations, from starts that learned potentials proposed, and r²SCAN+rVV10, optB88-vdW and RPBE are single points on those structures. optB88-vdW is close kin to rev-vdW-DF2, so their agreement shows little, and RPBE has no dispersion, so it binds large fragments too weakly. A star marks what is adsorbed. Each fragment is alone in its cell on a clean face, where a film that grows is crowded and rough. Energies are electronic, with no zero-point energy unless they say so. Against 9 binding energies of H, O and small molecules on Ru, Rh and Ir, derived from measurements, the mean absolute error was 0.33 eV (29% of the mean size) in rev-vdW-DF2, 0.49 (43%) in r²SCAN+rVV10, 0.33 (29%) in optB88-vdW and 0.29 (25%) in RPBE. In rev-vdW-DF2, all of them were too strong. RPBE's error is mostly that of NH₃ and two alkanes, which it binds too weakly or not at all. In rev-vdW-DF2, 7 differences between them of over 0.2 eV (0.61 on average) were 25% off, and 100% had the right sign. So rev-vdW-DF2 missed our pass mark (0.2 eV and 25%, with differences under 50% off and 85% right in sign). Trends between faces are barely tested. No measured case had a halogen, a precursor or a large ligand, or was on Mo or a compound. In all 26 whole reactions that were checked against tabulated enthalpies (of metal halides, carbonyls and RuO₄), all four methods put the way from the gaseous precursor to the film too far uphill, by a mean 1.6 to 1.9 eV a molecule (47% to 57% of the mean size). Their spread doesn't show this error, and how it's shared among the steps is unknown."], "members": [{"member": "CoAl(110)", "note": "It has a moment, but r²SCAN+rVV10 would make the whole slab a magnet. So that method ran without spin, and its energy includes rev-vdW-DF2's change with spin, of -0.53 eV. The solid metal has r²SCAN+rVV10's own change with spin, which is larger than rev-vdW-DF2's. So no energy against it is given in that method where the surface takes rev-vdW-DF2's.", "rev-vdW-DF2": 5.22, "optB88-vdW": 5.14, "RPBE": 7.94}, {"member": "CoSi(100)", "rev-vdW-DF2": 4.57, "r²SCAN+rVV10": 5.27, "optB88-vdW": 4.43, "RPBE": 7.6}, {"member": "CoSi₂(110)", "rev-vdW-DF2": 3.86, "r²SCAN+rVV10": 4.35, "optB88-vdW": 3.91, "RPBE": 7.04}, {"member": "CoSi₂(111)", "rev-vdW-DF2": 4.18, "r²SCAN+rVV10": 4.88, "optB88-vdW": 4.15, "RPBE": 7.06}], "agreement": {"margin": 0.05, "all methods but RPBE": {"on_each_member's_sign": {"agree": 4, "disagree": 0}, "on_each_pair's_order": {"agree": 6, "disagree": 0}}, "all methods": {"on_each_member's_sign": {"agree": 4, "disagree": 0}, "on_each_pair's_order": {"agree": 5, "disagree": 0, "too_close_to_tell": 1}}, "optB88-vdW against rev-vdW-DF2": {"on_each_member's_sign": {"agree": 4, "disagree": 0}, "on_each_pair's_order": {"agree": 6, "disagree": 0}, "mean_difference": -0.05, "mean_absolute_difference_as_percent_of_the_mean_size": 1.7, "mean_absolute_difference_in_changes_between_members_as_percent_of_their_mean_size": 13.9}, "r²SCAN+rVV10 against rev-vdW-DF2": {"on_each_member's_sign": {"agree": 3, "disagree": 0}, "on_each_pair's_order": {"agree": 3, "disagree": 0}, "mean_difference": 0.63, "mean_absolute_difference_as_percent_of_the_mean_size": 15.0, "mean_absolute_difference_in_changes_between_members_as_percent_of_their_mean_size": 29.6}, "RPBE against rev-vdW-DF2": {"on_each_member's_sign": {"agree": 4, "disagree": 0}, "on_each_pair's_order": {"agree": 5, "disagree": 0, "too_close_to_tell": 1}, "mean_difference": 2.95, "mean_absolute_difference_as_percent_of_the_mean_size": 66.2, "mean_absolute_difference_in_changes_between_members_as_percent_of_their_mean_size": 34.2}}}]}